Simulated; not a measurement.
{"formula": "Ca3AsN", "space_group": "Pm-3m", "property": "refractive index and optical absorption", "method": {"name": "r²SCAN by independent particles, moved to HSE06's gap, without excitons, local fields, phonons or spin–orbit coupling", "program": "dft", "known_error": "In our tests on 54 crystals with direct gaps over 1.2 eV, it missed the refractive index measured below the gap by 3% on average, while Abbe numbers were about a quarter too high, and absorption near the edge was often only half the measured."}, "notes": ["The onsets share the error of HSE06's gap. In our tests on 150 semiconductors to which it gave 1 to 4 eV, HSE06 missed the measured gap by 0.3 eV on average, and was up to about 1 eV too narrow in ionic ones.", "The remaining notes are on the crystal's structure and ground state.", "A real form can lie above another if it is made at high pressure or temperature. DFT can also misrank two forms, as r²SCAN puts rutile above anatase, and hcp Co above bcc."], "caution": "Some of these results are doubtful; see the notes after them.", "structure": {"cell": {"a": 4.738}, "sites": [["Ca", "3c", 0, 0.5, 0.5], ["As", "1a", 0, 0, 0], ["N", "1b", 0.5, 0.5, 0.5]], "relaxed_in": "r²SCAN", "starting_structure": "a calculated one from the Materials Project"}, "values": {"refractive_index_at_long_wavelengths": 2.7, "electronic_permittivity": 7.3, "refractive_index_at_589_nm": 3.05, "abbe_number": null, "onset_of_direct_absorption_at_1_per_μm_eV": 1.53, "onset_above_band_gap_eV": 0.04, "onset_of_direct_absorption_at_10_per_μm_eV": 2.55, "direct_absorption_at_589_nm_per_μm": 4.1, "efficiency_of_an_ideal_solar_cell_0.5_μm_thick_by_direct_absorption_percent": 29.8}, "ground_state": {"method": "r²SCAN", "program": "dft", "energy_above_hull_meV_per_atom": 6, "magnetic_order": "none"}, "notes_on_the_results": {"notes": ["Every transition is moved up by 0.42 eV, which makes the least direct gap 1.50 eV, as in HSE06. That is also its band gap.", "The transition across r²SCAN's least direct gap, at Γ, is allowed: its Kane energy 2|p|²/m is 1.31 eV, as a mean over polarisations. Several states lie at each end, and the Kane energy is summed over those at one end.", "Up to 8 eV, the mean ε₂, smoothed, has peaks of 17 at 5.3 eV and 4.1 at 7.1 eV.", "Light of 589 nm lies above the direct gap, so the index there is the real part of a complex one, which we haven't tested and which can change fast with the wavelength. The index rises by 0.3307 from 656 to 486 nm, for an Abbe number of 6.2, which doesn't count, since the crystal absorbs at or near those wavelengths.", "Sunlight (AM1.5G) offers 29.1 mA/cm² above the band gap of 1.50 eV, of which a film 500 nm thick on a mirror, with no reflection at its front, absorbs 27.0. With only the radiative loss of a perfect absorber with that gap, a film's efficiency would be 29.8%.", "The remaining notes are on the crystal's structure and ground state.", "The crystal lies 6 meV per atom above another structure of this formula, a measured one (COD 1005009) in space group Pnma.", "At its size, the gap in r²SCAN is typically 20 to 40% too narrow, by our tests, and can be under half the real one."]}, "run_times": {"this_property": ["HSE06 single point (5 atoms, 128 k-points): 7 s on 16 vCPUs (AMD EPYC).", "r²SCAN single point with independent-particle optics, 2 runs (5 atoms, 256 k-points): 4 s (1 k-point for the optics, 23 empty bands) and 26 s (36 empty bands) on 4 vCPUs (AMD EPYC).", "Together these used 3.9 vCPU-minutes."]}}